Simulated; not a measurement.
{"material": "amorphous SiO₂/largely crystalline HfO₂ with an oxide layer of Pr", "family": "dipole layers between amorphous silica and largely crystalline hafnia", "design": {"dopant": "Pr", "codopant": null, "share": 50}, "added_cations_1e14_per_cm2": {"Pr": 7.26}, "method": "Learned potentials made this structure. NEP89 quenched the two films, and PET-MAD relaxed them, and then, with every mass set to 25 u, melted the middle of the stack at 5000 K, held it at 3200 K for 4.5 ps, cooled it to 1400 K in 9 ps and then to 100 K, and relaxed it. r²SCAN in our DFT code at 500 eV (PAW, Γ point, dipole correction) then relaxed it for up to 12 steps, towards 0.12 eV/Å. Atoms tagged 0 stayed where the potentials put them, and those tagged 2 moved as one body. The undoped stacks' and crystalline oxides' values were calculated beforehand in our DFT code, with the same PAW files. A threshold shift is the vacuum step of a blank, which is the same stack with a layer of HfO₂, less this stack's. The learned potential is poor for open 4f shells, so it melted La in place of Pr, and only the DFT relaxation tells the two apart. There Pr is trivalent, with its 4f electrons held in the core, so their levels are left out of the gap.", "check_against_measurements": "This method missed its check: for six elements, differences between mean shifts were 0.32 V off, where 0.25 was allowed and predicting no change gives 0.44. That supports a large change's direction, and not its size. The other quantities are unchecked. No measured shift was compared for Pr.", "limits": "There is no silicon channel, gate metal or fixed charge, and the layer was put at the interface by hand. The potentials have no explicit long-range electrostatics. PET-MAD's energies favour large dipoles more than r²SCAN's do, so it probably exaggerates differences between layers. The slab's free faces can set its gap. The melt's height is fixed by an assumed volume for each oxide, which the added thickness mostly repeats.", "note": "This is one small glass. Its step scatters from glass to glass by 0.6 to 1.2 V, depending on the layer, so only the mean of many is a prediction. A state's shares are as our DFT code divides it among the atoms, and another division would give other shares.", "caution": "Some of these results are doubtful; see the notes after them.", "zero_of_the_shifts": "The blank only adds HfO₂ to HfO₂, which should shift nothing, yet its vacuum step lies 0.26 ± 0.05 V from that of the stack with no layer, for an unknown cause. So the zero of these shifts is unsure by about that much, and those from the blank were mostly more negative than the measured ones.", "threshold_shift_of_all_cells_V": {"mean": -0.682, "standard_error": 0.071, "cells": 128, "mean_from_the_stack_with_no_layer": -0.417}, "r2SCAN": {"vacuum_step_hafnia_less_silica_eV": -1.331, "slab_gap_eV": 4.036, "highest_filled_state_shares": {"O": 0.94, "Si": 0.01, "Hf": 0.02, "Pr": 0.03}, "lowest_empty_state_shares": {"O": 0.39, "Si": 0.0, "Hf": 0.61, "Pr": 0.0}, "threshold_shift_V": -0.349, "largest_force_left_eV_per_angstrom": 0.055, "dopants": {"Pr": {"effective_coordination_number": 5.75, "oxygen_bond_angstrom": 2.426, "share_of_its_oxygens_on_Si": 0.45, "share_of_its_oxygens_on_Hf": 0.55}}, "Si_O_Si_bridges": 43, "oxygens_on_one_Si": 11, "O_O_bonds": 0}, "structure_from_the_learned_potentials": {"cell_angstrom": [10.5, 10.5, 30.0], "elements": "O O Si O O Si O Si Si O O O Si O O O O O O O O O O Si O O O O O Si Si O Si Si O O O O Si O O O O Si Si O Si Si Si O O Si Si O Si O O O Si O O O Si O Si O O Si O O O Si O O Hf O O O Hf O Hf O O O O O O Hf O O Hf O O O O O Hf O Hf O Hf O Hf O Hf Hf O Hf Hf Hf O Hf O O Hf O O Hf O Hf O Hf O O O O O O O O Hf Hf O Hf O O O O Hf O Hf O O O O O Pr Pr O O O Pr Pr O Pr Pr Pr O O O Pr O O O", "tags": "10111001000001111011110001100110010111100010001010000010110100100001101012122121121112211211112112221122221222212121212211221221111211122221121211111111111111111111", "positions_angstrom": [[6.873, 7.147, 11.687], [4.267, 9.809, 9.006], [2.568, 1.78, 11.848], [3.05, 0.976, 13.14], [9.878, 3.518, 13.852], [1.011, 0.326, 6.959], [6.202, 9.382, 7.085], [7.881, 0.27, 12.505], [4.406, 6.244, 7.427], [1.91, 1.123, 5.857], [3.037, 5.492, 7.818], [6.726, 3.792, 5.398], [10.164, 8.204, 6.846], [1.108, 6.585, 10.2], [6.906, 0.164, 13.786], [0.888, 1.933, 12.065], [9.05, 3.507, 11.487], [7.624, 4.59, 7.816], [2.162, 8.8, 10.392], [3.84, 6.068, 17.364], [9.409, 0.365, 12.982], [2.708, 0.87, 10.508], [8.337, 10.475, 8.076], [10.288, 6.881, 9.387], [7.386, 8.302, 9.124], [1.888, 4.007, 9.563], [7.844, 9.531, 11.394], [5.408, 3.419, 7.679], [9.9, 5.67, 8.381], [2.15, 7.384, 11.334], [6.747, 7.272, 13.338], [10.489, 1.35, 7.664], [3.357, 1.663, 6.384], [2.251, 4.523, 11.056], [8.288, 2.269, 6.744], [0.845, 4.496, 11.968], [3.007, 5.906, 11.352], [3.739, 6.526, 14.687], [7.77, 8.092, 10.687], [9.252, 4.658, 5.894], [2.946, 2.609, 7.665], [0.332, 9.541, 6.233], [5.499, 8.288, 13.713], [2.288, 4.052, 7.993], [7.985, 3.82, 6.426], [8.599, 2.178, 9.38], [7.846, 2.748, 10.668], [4.647, 9.438, 7.465], [2.745, 10.048, 9.558], [0.233, 6.815, 6.211], [1.908, 10.267, 8.183], [6.268, 4.406, 8.669], [8.918, 1.454, 7.982], [4.84, 5.424, 6.062], [10.404, 3.193, 12.346], [10.433, 8.205, 8.46], [3.338, 8.077, 12.341], [6.665, 3.77, 10.126], [7.622, 9.087, 7.739], [9.162, 7.187, 10.584], [4.16, 0.255, 6.612], [5.475, 5.844, 8.636], [0.028, 3.903, 15.375], [4.175, 7.852, 7.218], [10.364, 5.351, 6.849], [8.543, 8.26, 6.686], [1.026, 4.237, 6.992], [3.894, 7.885, 13.822], [6.471, 5.874, 14.095], [4.233, 2.712, 5.468], [7.312, 1.58, 11.627], [5.255, 3.833, 6.083], [3.19, 9.016, 14.758], [6.718, 0.777, 24.542], [6.954, 2.538, 20.457], [6.722, 4.277, 24.552], [1.467, 0.775, 24.543], [8.552, 6.438, 19.51], [2.763, 9.518, 24.174], [0.408, 9.68, 18.903], [6.942, 5.852, 20.522], [9.488, 2.525, 22.783], [5.509, 0.848, 20.895], [0.448, 2.167, 18.858], [5.737, 2.468, 18.726], [9.16, 7.777, 24.595], [6.766, 6.024, 22.59], [4.629, 4.395, 18.625], [5.659, 4.233, 16.753], [6.763, 9.527, 22.585], [1.738, 6.189, 20.493], [0.376, 0.747, 20.977], [2.823, 0.574, 20.033], [5.886, 7.752, 20.895], [6.768, 2.534, 22.588], [8.143, 4.188, 20.663], [9.759, 7.879, 18.9], [1.515, 6.021, 22.59], [2.765, 2.521, 24.176], [6.719, 7.778, 24.544], [6.656, 9.652, 20.455], [9.191, 0.584, 17.19], [8.015, 9.524, 24.169], [4.235, 9.52, 22.783], [0.101, 0.775, 23.069], [8.016, 2.523, 24.173], [3.55, 0.877, 16.979], [8.015, 6.024, 24.175], [2.764, 6.019, 24.178], [0.1, 7.774, 23.069], [3.908, 7.771, 24.6], [4.37, 0.926, 18.737], [3.913, 4.27, 24.602], [8.293, 2.434, 18.843], [5.349, 7.772, 23.073], [0.338, 7.82, 20.91], [4.238, 6.022, 22.79], [9.396, 0.686, 19.221], [1.467, 7.771, 24.545], [0.104, 4.274, 23.073], [3.225, 2.932, 19.169], [1.667, 9.496, 20.478], [9.16, 0.772, 24.594], [9.487, 9.525, 22.777], [3.461, 5.658, 19.791], [3.908, 0.766, 24.596], [1.518, 2.531, 22.589], [9.706, 7.777, 16.984], [0.83, 4.275, 20.763], [5.572, 4.205, 20.805], [4.266, 7.563, 18.944], [5.354, 4.274, 23.077], [2.813, 8.5, 17.981], [1.704, 2.376, 20.378], [6.256, 7.666, 16.472], [4.24, 2.524, 22.789], [1.514, 9.522, 22.586], [9.163, 4.272, 24.596], [5.349, 0.772, 23.07], [8.02, 0.771, 20.725], [5.369, 6.06, 15.893], [1.471, 4.274, 24.551], [9.302, 3.876, 16.454], [9.488, 6.024, 22.786], [0.599, 9.53, 15.355], [5.212, 9.53, 19.004], [4.774, 0.26, 14.85], [1.161, 0.77, 16.786], [1.103, 2.774, 15.704], [8.242, 9.28, 19.203], [8.204, 7.815, 13.861], [7.347, 2.424, 16.716], [1.727, 7.384, 16.352], [0.47, 5.468, 15.121], [9.705, 4.374, 18.82], [8.041, 9.217, 16.003], [0.999, 9.919, 13.234], [5.873, 6.024, 18.87], [0.75, 6.326, 18.742], [2.969, 7.959, 20.569], [9.798, 6.214, 13.182], [6.345, 0.452, 16.487], [0.937, 7.58, 12.526], [3.136, 3.279, 11.671]]}, "structure_after_r2SCAN": {"cell_angstrom": [10.5, 10.5, 30.0], "elements": "O O Si O O Si O Si Si O O O Si O O O O O O O O O O Si O O O O O Si Si O Si Si O O O O Si O O O O Si Si O Si Si Si O O Si Si O Si O O O Si O O O Si O Si O O Si O O O Si O O Hf O O O Hf O Hf O O O O O O Hf O O Hf O O O O O Hf O Hf O Hf O Hf O Hf Hf O Hf Hf Hf O Hf O O Hf O O Hf O Hf O Hf O O O O O O O O Hf Hf O Hf O O O O Hf O Hf O O O O O Pr Pr O O O Pr Pr O Pr Pr Pr O O O Pr O O O", "tags": "10111001000001111011110001100110010111100010001010000010110100100001101012122121121112211211112112221122221222212121212211221221111211122221121211111111111111111111", "positions_angstrom": [[6.89, 7.139, 11.566], [4.267, 9.809, 9.006], [2.603, 1.82, 11.79], [3.06, 0.957, 13.061], [9.896, 3.606, 13.706], [1.011, 0.326, 6.959], [6.202, 9.382, 7.085], [7.977, 0.313, 12.482], [4.406, 6.244, 7.427], [1.91, 1.123, 5.857], [3.037, 5.492, 7.818], [6.726, 3.792, 5.398], [10.164, 8.204, 6.846], [1.156, 6.6, 10.123], [7.123, 0.232, 13.869], [0.937, 1.997, 11.951], [9.089, 3.575, 11.379], [7.624, 4.59, 7.816], [2.084, 8.872, 10.389], [3.914, 6.132, 17.021], [9.531, 0.427, 12.798], [2.75, 0.913, 10.453], [8.337, 10.475, 8.076], [10.288, 6.881, 9.387], [7.386, 8.302, 9.124], [1.897, 3.98, 9.553], [7.818, 9.57, 11.387], [5.408, 3.419, 7.679], [9.9, 5.67, 8.381], [2.216, 7.376, 11.236], [6.852, 7.286, 13.202], [10.489, 1.35, 7.664], [3.357, 1.663, 6.384], [2.313, 4.532, 11.016], [8.288, 2.269, 6.744], [0.897, 4.552, 11.892], [3.087, 5.91, 11.226], [3.888, 6.418, 14.349], [7.803, 8.132, 10.667], [9.252, 4.658, 5.894], [2.946, 2.609, 7.665], [0.332, 9.541, 6.233], [5.612, 8.321, 13.543], [2.288, 4.052, 7.993], [7.985, 3.82, 6.426], [8.599, 2.178, 9.38], [7.856, 2.778, 10.656], [4.647, 9.438, 7.465], [2.749, 10.071, 9.545], [0.233, 6.815, 6.211], [1.908, 10.267, 8.183], [6.268, 4.406, 8.669], [8.918, 1.454, 7.982], [4.84, 5.424, 6.062], [10.445, 3.25, 12.218], [10.433, 8.205, 8.46], [3.49, 8.086, 12.109], [6.656, 3.77, 10.121], [7.622, 9.087, 7.739], [9.216, 7.243, 10.6], [4.16, 0.255, 6.612], [5.475, 5.844, 8.636], [0.167, 3.942, 15.173], [4.175, 7.852, 7.218], [10.364, 5.351, 6.849], [8.543, 8.26, 6.686], [1.026, 4.237, 6.992], [4.024, 7.824, 13.587], [6.648, 5.867, 13.917], [4.233, 2.712, 5.468], [7.343, 1.631, 11.66], [5.255, 3.833, 6.083], [3.313, 8.9, 14.57], [6.986, 0.663, 24.063], [7.161, 2.43, 20.02], [6.99, 4.162, 24.073], [1.735, 0.661, 24.064], [8.748, 6.354, 19.101], [3.031, 9.403, 23.695], [0.547, 9.611, 18.38], [7.131, 5.748, 20.05], [9.757, 2.411, 22.304], [5.762, 0.748, 20.414], [0.631, 2.078, 18.421], [5.941, 2.437, 18.312], [9.428, 7.663, 24.116], [7.035, 5.909, 22.112], [4.786, 4.251, 18.244], [5.731, 4.123, 16.344], [7.031, 9.412, 22.106], [1.949, 6.083, 20.041], [0.63, 0.607, 20.484], [3.094, 0.483, 19.534], [6.106, 7.624, 20.421], [7.036, 2.419, 22.11], [8.334, 4.098, 20.268], [9.955, 7.774, 18.474], [1.783, 5.907, 22.112], [3.033, 2.406, 23.697], [6.987, 7.664, 24.065], [6.874, 9.544, 19.997], [9.253, 0.572, 16.754], [8.283, 9.409, 23.69], [4.503, 9.405, 22.304], [0.369, 0.66, 22.59], [8.284, 2.409, 23.694], [3.568, 0.758, 16.536], [8.284, 5.91, 23.697], [3.032, 5.904, 23.699], [0.368, 7.66, 22.591], [4.177, 7.657, 24.122], [4.697, 0.784, 18.13], [4.181, 4.155, 24.124], [8.487, 2.351, 18.452], [5.618, 7.657, 22.594], [0.582, 7.733, 20.405], [4.506, 5.907, 22.311], [9.6, 0.595, 18.806], [1.735, 7.656, 24.067], [0.372, 4.16, 22.594], [3.384, 2.84, 18.647], [1.996, 9.342, 19.842], [9.428, 0.657, 24.115], [9.755, 9.411, 22.298], [3.686, 5.525, 19.418], [4.176, 0.652, 24.117], [1.786, 2.416, 22.11], [9.836, 7.682, 16.56], [1.054, 4.16, 20.324], [5.778, 4.095, 20.36], [4.48, 7.453, 18.638], [5.622, 4.159, 22.598], [2.85, 8.489, 17.957], [1.949, 2.212, 19.908], [6.284, 7.676, 16.248], [4.508, 2.409, 22.31], [1.782, 9.408, 22.108], [9.431, 4.158, 24.118], [5.617, 0.657, 22.592], [8.251, 0.644, 20.296], [5.47, 6.019, 15.658], [1.739, 4.159, 24.072], [9.445, 3.875, 16.239], [9.756, 5.91, 22.308], [0.774, 9.474, 15.064], [5.377, 9.381, 18.634], [4.816, 0.159, 14.631], [1.243, 0.796, 16.379], [1.283, 2.839, 15.373], [8.405, 9.182, 18.679], [8.291, 7.876, 13.698], [7.514, 2.344, 16.37], [1.866, 7.378, 16.066], [0.635, 5.496, 14.947], [9.916, 4.274, 18.534], [8.09, 9.144, 15.858], [1.086, 9.883, 12.95], [6.068, 5.895, 18.385], [0.94, 6.214, 18.271], [3.236, 7.783, 20.307], [9.868, 6.225, 13.132], [6.192, 0.436, 16.54], [1.076, 7.541, 12.481], [3.209, 3.305, 11.647]]}, "notes_on_the_results": {"known_limit": "Where our DFT code holds a lanthanide's 4f shell in the core, it uses pslibrary's PAW files with an added f projector. That projector was set by agreement with VASP, so a repeat in VASP isn't wholly independent. "}, "run_times": ["melt and quench of 2 cells with the learned potential PET-MAD, 64 runs (164 atoms): 1,977 to 4,476 s each on 4 vCPUs (AMD EPYC, Intel Xeon).", "r²SCAN relaxation in our DFT code, 128 runs (164 atoms): 141 to 1,120 s each on 16 vCPUs (AMD EPYC, Intel Xeon).", "HSE06 single point in our DFT code, 4 runs (164 atoms): 504 to 854 s each on 16 vCPUs (AMD EPYC, Intel Xeon)."]}